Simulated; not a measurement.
{"formula": "LaY2Te4", "space_group": "Cmcm", "property": "plasma frequency and Fermi velocity", "method": {"name": "r²SCAN+rVV10", "program": "The DFT code and BoltzTraP2 26.3.1", "known_error": "In our tests on 28 metals, its plasma frequencies missed the measured ones by 13% in the median and were mostly too high, most of all in the magnets Fe and FeSn, at 1.7 and 2.6 times the measured."}, "notes": ["BoltzTraP2 interpolated the bands from 96 irreducible k-points. The sums over the Fermi surface are at 300 K, without spin–orbit coupling. The plasma frequency is Drude's, unscreened. All electrons are taken to have one mean free path λ, which isn't calculated. Correlations that make electrons heavier are left out."], "structure": {"cell": {"a": 4.342, "b": 14.316, "c": 14.895}, "sites": [["La", "4c", 0, 0.121, 0.25], ["Y", "8f", 0, 0.3683, 0.0654], ["Te", "4a", 0, 0, 0], ["Te", "4c", 0, 0.4547, 0.25], ["Te", "8f", 0, 0.2736, 0.6205]], "relaxed_in": "r²SCAN+rVV10", "starting_structure": "a calculated one from the Alexandria database"}, "values": {"plasma_frequency_eV": 2.09, "rms_fermi_velocity_1e5_m_per_s": 3.78, "resistivity_times_mean_free_path_1e-16_ohm_m2": 47.3, "lowest_plasma_frequency_eV": 1.49, "highest_plasma_frequency_eV": 2.82, "resistivity_times_mean_free_path_along_best_axis_1e-16_ohm_m2": 28.0, "resistivity_times_mean_free_path_along_worst_axis_1e-16_ohm_m2": 86.0}, "ground_state": {"method": "r²SCAN+rVV10", "program": "dft", "energy_above_hull_meV_per_atom": 20, "magnetic_order": "none"}, "notes_on_the_results": {"notes": ["The plasma frequency is 2.82 eV along a, 1.72 along c and 1.49 along b, with a root mean square of 2.09. On their own k-mesh, these sums have 0.39 states per eV and atom at the Fermi level.", "The resistivity times λ is 28.0 × 10⁻¹⁶ Ω m² along a, 62.1 along c and 86.0 along b, with a harmonic mean of 47.3."]}, "run_times": {"this_property": ["r²SCAN+rVV10 single point with band energies, 3 runs (14 atoms, 96 k-points): from 12 s (bands at 50 k-points) to 36 s (bands at 320 k-points) on 16 vCPUs (AMD EPYC), summing to 69 s.", "BoltzTraP2, band interpolation and Boltzmann transport, 2 runs (14 atoms, 5 bands): 2 s (50 irreducible k-points) and 3 s (96 irreducible k-points) on 4 vCPUs (AMD EPYC).", "Together these used 19 vCPU-minutes."]}}